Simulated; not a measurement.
{"defect": "a dangling bond on N, backed by three Ga", "passivant": "H", "place": "1.1 Å into the GaN from interface 2, the N face, (000-1), of GaN under SiO₂", "stack": "SiO₂ on the polar faces of GaN", "series": ["one dangling bond's passivants (at H175, a dangling bond on N, backed by three Ga) in a stack of SiO₂ on the polar faces of GaN, by the passivant", "H on the dangling bonds in a stack of SiO₂ on the polar faces of GaN"], "model": "The clean cell has 266 atoms and is 11.5 × 11.5 Å in the plane. It repeats 12 Å of GaN and 13 Å of amorphous SiO₂, with no vacuum. In the plane the GaN has r²SCAN's lattice constant (a = 3.184 Å). The film is one small, fully bonded network of about 2.3 g/cm³, which stands in for the glass. Interface 1 has 12 Ga–O bonds to the film. Interface 2 has seven N–Si and four N–Ga bonds to the film, with four Ga atoms in the film beside it. Both faces' bonding was chosen by counting electrons, to fill every bond and to offset the crystal's polarisation. The cell has one threefold Ga atom and three threefold O atoms. The cell is one of 48 networks that were annealed by switching bonds under a model of springs, with six H atoms on chosen sorts of site. The learned potential PET-MAD relaxed the lowest, and r²SCAN chose among eight for a low energy, a clean gap, a small field in the channel and a usual density. The cell was aged until 47 anneals and pushes with PET-MAD proposed nothing that r²SCAN put 0.01 eV lower. r²SCAN then relaxed its atoms and its period. A real interface has many local structures, and this is only one.", "method": "Plane-wave PAW DFT in our DFT code, with waves that fade out about a cutoff of 510 eV and end at 561, the one k-point (¼, ¼, ¼) and 0.01 eV of Gaussian smearing. The meta-GGA r²SCAN and the screened hybrid HSE06 each relaxed all the atoms, at a fixed lattice. The learned potential PET-MAD, which knows no charge, relaxed 12 starts of the bare defect and 13 with the passivant, and proposed their forms. Rough neutral single points, and then the relaxed states' orbitals, suggested which charges could be stable with the Fermi level between about -1.1 and 4.8 eV on HSE06's scale below. No charge past ±4 was tried, nor past ±2 in a cell that differs from the clean one only by an O atom or an added H. r²SCAN relaxed the likeliest forms, and any that were built by rule, with the charge +1, 0 or −1 when bare and +2 or 0 with the passivant. In each charge that the passivated one held, it also relaxed any new form among the lowest two that another learned potential found from those forms and 32 or more distortions. HSE06 relaxed the lowest of them, and further starts. Each charge's lowest state was then solved again with a free spin and a search for lower electronic states. A charge counts only if it stays at the defect, and its periodic images are removed by this study's own solution of Komsa and Pasquarello's model for layered dielectrics. The single points are only of the charges that HSE06 holds. So small a cell can't show a shallow level. A layer's band edges are calculated apart, in the same functional on a k-mesh, and lined up by the potential at its inner atoms. They are the bulk material's, and lack a thin layer's confinement, though a monolayer's are those of the lone sheet. A crystal's have r²SCAN's shift from spin–orbit coupling, which nothing else has, and a glass's lie in the tails of its bands. No energy has vibrations or temperature.", "known_errors": "Against 10 measured activation energies of H₂'s reaction with dangling bonds and of the H's loss, with zero-point terms, HSE06 was 0.35 eV off on average (16% of their size). That missed our marks, but beat predicting no change between like cases. The others' mean misses were: HISS 0.36 eV (17%), r²SCAN 0.39 eV (18%). At the Si and Ge of a channel, its barriers counted from H₂ in the gas were on average 0.33 eV too low (21%), and its energies to free an H atom 0.48 eV too high (18%). Some of the measured barriers count from H₂ dissolved in the oxide, which could move that first error by 0.1 eV (6%) either way. Those are all in Si, SiGe, SiC or SiO₂, and no other material's, passivant's or step's energy was checked. r²SCAN's anharmonic X–H stretches were on average 2.6% from 12 measured ones, some of them on free surfaces. That failed our check, as it did no better between like cases than predicting no change. Against 10 measured levels of dangling bonds at Si and SiC under SiO₂, HSE06 was 0.58 eV off on average (28% of the gap). That failed our check, as it did no better between like cases than predicting no change. On Si its +1/0 levels were on average 0.31 eV too low (28%), and its 0/−1 levels 0.13 eV too high (12%). On SiC those of a C adatom over a second-layer C, which may not be the measured centre, were 2.01 eV too high (62%). On the hollow site, which was tried afterwards, its +1/0 level was 0.43 eV too low (13%), and its 0/−1 level 0.92 eV too high (28%). Against 46 measured levels of main-group defects in bulk crystals, placed in the middle of such stacks' channels, HSE06 gave a value for 43, and was 0.13 eV off on average (7% of the gap). That missed our marks, but beat predicting no change between like cases. Against 24 measured levels of transition metals placed likewise, HSE06 was 0.18 eV off on average (13% of the gap). That passed our check. Against 9 measured levels in insulators, which are less surely assigned, HSE06 gave a value for 7, and was 0.54 eV off on average (8% of the insulator's calculated gap), mostly too low. That missed our marks, but beat predicting no change between like cases. Against 36 measured valence offsets at insulators, HSE06 was 0.73 eV off on average (36% of their size), mostly too low. That missed our marks, but beat predicting no change between like cases. HSE06's isotropic hyperfine couplings were a median of 22% from 9 measured ones. That missed our marks, but beat predicting no change between like cases. This stack's HSE06 barrier for holes from GaN into amorphous SiO₂, at its (0001) face, is 1.16 eV (53%) under the median of 4 laboratories' measurements, which span 1.4 eV. This stack's HSE06 barrier for holes from GaN into amorphous SiO₂, at its (000-1) face, is 1.60 eV (60%) under the median of 2 laboratories' measurements, which span 1.1 eV. This stack's HSE06 barrier for electrons from GaN into amorphous SiO₂, at its (0001) face, is 0.31 eV (11%) over one laboratory's measurement. This stack's HSE06 barrier for electrons from GaN into amorphous SiO₂, at its (000-1) face, is 1.10 eV (52%) over one laboratory's measurement. A 4×4 k-mesh moved r²SCAN's formation energies of seven defects by up to 0.03 eV (about 1%) in a stack on Si that is 12 Å wide, and a Si vacancy's by 0.18 eV (about 5%) in one of 11 Å. The search for forms had one round unless the method says two, and it can miss a lower one, above all in a glass. After one round, a harder search put some charge over 0.1 eV lower in r²SCAN in 18 of 70 random defects, by 0.55 eV on average (19% of those formation energies) and up to 1.3. After two, a third round did so in 8 of 50 others, by 0.47 eV on average (23% of those formation energies) and up to 1.0. A state with fewer than two unpaired electrons had our DFT code's light search for lower electronic states, and its standard one lowered none of 180 such states. In 139 defects, VASP's r²SCAN levels on the same structures differed by 0.02 eV on average (0.8% of the first layer's HSE06 gap). In 73 cases drawn at random, a wider search from another seed found a passivated form over 0.1 eV lower in r²SCAN for 21, by up to 3.44 eV (74% of its binding energy). In 69 cases, VASP's r²SCAN binding energy on the same structures differed by 0.03 eV on average (0.5%).", "notes": ["The passivated site is the clean stack's own, which was built round this H.", "In each charge the search preferred forms in which the passivant stays as a cap on that atom. One with other bonds can be lower.", "The lone interstitial: In HSE06's charge +1 it brings the new bonds N8–Ga53 and N68–H267. In HSE06's charge −1 it brings the new bonds Ga48–H267, Ga55–H267 and Ga58–H267.", "With the passivant: Other charges were tried only in r²SCAN, which gave none that HSE06 took up. This cell can't show a shallow level."], "conventions": "Edges, levels and orbitals count from each functional's own valence edge of GaN, where that layer comes nearest to the bare defect, though a lone interstitial inside that layer counts from the edge at its own place. A built-in field makes that edge vary with depth, which moves any energy that changes the charge. A binding energy is what it takes to remove the passivant, and a reaction energy is negative where passivation gives energy off. An energy at an edge or at mid-gap has the Fermi level there in GaN, and each defect in its lowest held charge. Atoms keep their numbers in the clean stack, added ones follow those, and z runs across the layers. Each near atom is at its periodic image nearest the defect, so a bond may cross the cell's edge. An IAO charge is an atom's charge in our DFT code's intrinsic atomic orbitals.", "band_edges_eV": {"HSE06": {"GaN": {"valence": 0.0, "conduction": 3.21}, "amorphous SiO₂": {"valence": -1.06, "conduction": 6.41}}, "HISS": {"GaN": {"valence": 0.0, "conduction": 4.06}, "amorphous SiO₂": {"valence": -1.29, "conduction": 7.25}}, "TASK": {"GaN": {"valence": 0.0, "conduction": 3.11}, "amorphous SiO₂": {"valence": -0.89, "conduction": 7.6}}, "r²SCAN": {"GaN": {"valence": 0.0, "conduction": 2.36}, "amorphous SiO₂": {"valence": -0.76, "conduction": 5.6}}, "G₀W₀ from HSE06, in the bulk crystal, on HSE06's scale, with no like correction to the defect's levels": {"known_error": "G₀W₀'s edges aren't shown to be better than the hybrids'. It has no vertex terms or vibrations, its gap of Si is 1.41 eV, or 26% over the 1.12 measured at room temperature, and a start from r²SCAN made seven crystals' gaps 6 to 15% narrower.", "GaN": {"valence": -0.8, "conduction": 3.11}}}, "binding_energy_eV": {"against a free H atom": {"with both in charge 0": {"HSE06": 5.0, "HISS": 5.03, "r²SCAN": 4.94}, "at the valence edge": {"HSE06": 5.0, "HISS": 5.03, "r²SCAN": 4.94}, "at mid-gap": {"HSE06": 5.0, "HISS": 5.03, "r²SCAN": 4.84}, "at the conduction edge": {"HSE06": 3.4, "HISS": 3.02, "r²SCAN": 3.66}}, "against interstitial H, as found at one place 4.8 Å into the GaN": {"at the valence edge, where HSE06 gives that the charge +1": {"HSE06": 2.04, "r²SCAN": 2.5}, "at mid-gap, where HSE06 gives that the charge +1": {"HSE06": 3.65, "r²SCAN": 3.59}, "at the conduction edge, where HSE06 gives that the charge −1": {"HSE06": 2.9, "r²SCAN": 3.31}}}, "reaction_energy_at_mid-gap_eV": {"exchanging atoms with H₂ molecules": {"HSE06": -2.73, "HISS": -2.77, "r²SCAN": -2.51}}, "effect on the gap of GaN": {"bare, it has a deep level in the gap; with the passivant, it is neutral across the gap": ["HSE06", "HISS", "r²SCAN"]}, "lowest_held_charges_as_the_Fermi_level_rises_through_that_gap": {"bare": {"HSE06": ["0", "−1"], "HISS": ["0", "−1"], "TASK": ["0", "−1"], "r²SCAN": ["0", "−1"]}, "passivated": {"HSE06": ["0"], "HISS": ["0"], "r²SCAN": ["0"]}}, "charge_transition_levels_eV": {"bare": {"0/−1": {"HSE06": 1.61, "HISS": 2.05, "TASK": 1.08, "r²SCAN": 1.09}}, "passivated": "No deep level was found."}, "agreement_of_the_functionals": {"spread_of_the_binding_energy_at_mid-gap": "0.19 eV, or 4% of HSE06's binding energy", "all_give_the_reaction_with_the_elements_one_sign": true, "all_give_one_effect_on_the_gap": true}, "bare_at_mid-gap_in_HSE06": [{"charge": "0", "net_spin_moment_mu_B": 1, "atoms": [{"atom": "N2", "bonds_angstrom": {"Ga18": 1.905, "Ga16": 1.912, "Ga28": 1.915}, "bond_angles_degrees": [115.4, 115.9, 117.7], "iao_charge": -0.57, "iao_charge_in_the_clean_stack": -0.83}], "largest_move_of_a_host_atom_angstrom": {"within 5 Å": 0.21, "beyond": 0.01}, "hirshfeld_spins": {"N2": 0.76}, "hyperfine_couplings_MHz": [{"atom": "N2", "isotope": "N-14", "isotropic": 36.4, "principal_values": [-3.3, -3.3, 115.8]}, {"atom": "Ga18", "isotope": "Ga-69", "isotropic": -111.0, "principal_values": [-113.1, -111.7, -108.4]}, {"atom": "Ga28", "isotope": "Ga-69", "isotropic": -102.8, "principal_values": [-104.4, -103.4, -100.6]}, {"atom": "N43", "isotope": "N-14", "isotropic": 6.4, "principal_values": [3.8, 3.9, 11.7]}], "localised_orbitals": [{"eV": 2.15, "spin": "down", "filling": 0.0, "share_on_the_near_atoms": 0.93, "largest_shares": {"N2": 0.69}}], "included_correction_for_periodic_images_eV": 0.0}], "passivated_in_HSE06": [{"charge": "0", "net_spin_moment_mu_B": 0, "atoms": [{"atom": "N2", "bonds_angstrom": {"H175": 1.023, "Ga18": 1.922, "Ga16": 1.933, "Ga28": 1.935}, "bond_angles_degrees": [106.7, 107.9, 108.0, 110.4, 111.1, 112.6], "iao_charge": -0.83, "iao_charge_in_the_clean_stack": -0.83}, {"atom": "H175", "bonds_angstrom": {"N2": 1.023}, "iao_charge": 0.33, "iao_charge_in_the_clean_stack": 0.33}], "distances_across_the_defect_angstrom": {"N2–H175": 1.02}, "largest_move_of_a_host_atom_angstrom": {"within 5 Å": 0.0, "beyond": 0.01}, "included_correction_for_periodic_images_eV": 0.0, "near_atoms_angstrom": {"N2": [-0.01, 0.03, 0.51], "H175": [0.01, -0.03, -0.51], "Ga18": [1.75, 0.55, 1.09], "Ga16": [-0.45, -1.74, 1.16], "Ga28": [-1.37, 1.3, 1.02], "O167": [-0.38, -1.92, -1.77], "O162": [0.84, 1.94, -1.94], "O163": [-1.92, 1.51, -1.96], "N1": [0.88, -2.98, 0.51], "N9": [-2.18, -2.25, 0.57], "N3": [-0.9, 3.04, 0.38], "Si205": [0.82, -2.82, -1.25], "N5": [2.21, 2.29, 0.38], "Ga161": [-0.72, 2.8, -1.58], "O213": [2.2, -2.05, -1.56], "N43": [-1.35, 1.28, 2.98], "N33": [1.75, 0.54, 3.03], "N31": [-0.43, -1.77, 3.08], "Ga47": [-0.02, 0.03, 3.65]}}], "hydrogen's_vibrations_in_r²SCAN": {"charge": "0", "stretches_with_only_that_bond's_atoms_moving_per_cm": [{"bond": "N2–H175", "length_angstrom": 1.025, "with_H": {"harmonic": 3370, "anharmonic_fundamental": 3214}, "with_D": {"harmonic": 2463, "anharmonic_fundamental": 2379}}], "harmonic_modes_of_its_H_with_all_other_atoms_held_per_cm": [948, 1031, 3264], "their_zero_point_energy_eV": {"H": 0.325, "D": 0.23}}, "charges_tried_and_not_held_with_the_passivant": {"r²SCAN": {"+2": "a hole lay in the stack's own filled states, wholly or in part"}}, "binding_energy_in_a_second_code_eV": {"about": "r²SCAN single points on the same structures, against a free H atom, with both cells in charge 0 and no correction for their images.", "VASP 6.6.1": 4.94, "our DFT code": 4.94}, "run_times": ["r²SCAN relaxation in our DFT code, 38 runs (265 to 267 atoms): 59 to 561 s each on 16 vCPUs (AMD EPYC, Intel Xeon).", "search of the defect's forms with the learned potential PET-MAD, 4 runs (265 to 267 atoms): 164 to 942 s each on 16 vCPUs (AMD EPYC, Intel Xeon).", "r²SCAN single point with a search for lower states in our DFT code, 10 runs (265 to 267 atoms): 182 to 1,244 s each on 16 vCPUs (AMD EPYC, Intel Xeon).", "r²SCAN rough single points on the proposed forms in our DFT code, 10 runs (265 to 267 atoms): 127 to 261 s each on 16 vCPUs (AMD EPYC, AMD EPYC 9755, Intel Xeon 6975P-C).", "HSE06 relaxation in our DFT code, 4 runs (265 to 266 atoms): 319 to 791 s each on 16 vCPUs (AMD EPYC, Intel Xeon).", "HSE06 single point with a search for lower states in our DFT code, 3 runs (266 to 267 atoms): 37 to 42 s each on one H200.", "HSE06 relaxation in our DFT code (265 atoms): 416 s on 32 vCPUs (Intel Xeon).", "HSE06 single point with a search for lower states in our DFT code, 4 runs (265 to 266 atoms): 815 to 2,304 s each on 32 vCPUs (AMD EPYC, Intel Xeon).", "HISS single point with a search for lower states in our DFT code, 3 runs (265 to 266 atoms): 704 to 1,654 s each on 32 vCPUs (AMD EPYC, Intel Xeon).", "HISS single point with a search for lower states in our DFT code (266 atoms): 93 s on one H200.", "TASK single point with a search for lower states in our DFT code (265 atoms): 17 s on one H100.", "TASK single point with a search for lower states in our DFT code, 2 runs (265 to 266 atoms): 142 to 270 s each on 16 vCPUs (AMD EPYC).", "relaxations with a learned potential, and not DFT, 7 runs (266 to 267 atoms): 4 to 15 s each on one shared H100.", "r²SCAN displacements of hydrogen in our DFT code (266 atoms): 1,872 s on 16 vCPUs (Intel Xeon).", "HSE06 relaxation in our DFT code, 4 runs (267 atoms): 19 to 29 s each on one H200.", "HSE06 relaxation in our DFT code (267 atoms): 17 s on one H100.", "HSE06 single point with a search for lower states in our DFT code (267 atoms): 49 s on one H100."]}